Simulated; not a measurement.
{"formula": "ZrPd5Au6", "space_group": "Immm", "property": "relaxed structure and formation energy", "method": {"name": "r²SCAN", "program": "our DFT code", "known_error": "On alloys and other crystals with few anions or none in our tests, it missed measured formation enthalpies by 0.05 eV per atom and volumes by 1.5% on average. Its competing phases and elements may have used any of our builds. Put on one zero, their energies agreed within 0.13 meV per atom in nine of ten, but about one magnetic run in fifty ended in another state."}, "notes": ["A learned potential took the relaxation's first steps, and DFT finished it. No distortion of lower symmetry was looked for, except any that an order of spins or orbitals brings, so the crystal may be unstable against one.", "The values with spin–orbit coupling rest on a further run, with no atom moved. All the others leave it out. In our tests on six compounds, our DFT code and VASP differed by 0.01 eV per atom on average in the coupling's effect on the formation energy.", "The hull is built from a list of measured and predicted phases of these elements, in the same method. Most of those were relaxed by a learned potential and then loosely by DFT, which in a few left the potential's cell as it was.", "In our tests the cohesive energies of 22 transition metals missed by 0.4 eV per atom on average, and a compound carries its elements' errors in proportion.", "The states at the Fermi level are averaged over about 0.1 eV.", "A label such as Pd1 counts that element's sites, in the structure's order.", "The formation energy is relative to ω-Zr (lower in r²SCAN than its usual form), fcc Pd (ferromagnetic in r²SCAN, unlike the real metal; the moments lower that metal by about 10 meV per Pd atom) and fcc Au.", "Our list of phases has no other structure of this formula, so none was compared."], "structure": {"cell": {"a": 4.045, "b": 8.026, "c": 12.251}, "sites": [["Zr", "2a", 0, 0, 0], ["Pd", "2d", 0.5, 0, 0.5], ["Pd", "4i", 0, 0, 0.3313], ["Pd", "4j", 0.5, 0, 0.1582], ["Au", "4h", 0, 0.2405, 0.5], ["Au", "8l", 0, 0.2531, 0.1678]], "relaxed_in": "r²SCAN", "before_relaxation": {"source": "a calculated one from the Alexandria database", "space_group": "Immm", "cell": {"a": 4.072, "b": 8.117, "c": 12.377}, "sites": [["Zr", "2a", 0, 0, 0], ["Pd", "2d", 0.5, 0, 0.5], ["Pd", "4i", 0, 0, 0.3318], ["Pd", "4j", 0.5, 0, 0.1585], ["Au", "4h", 0, 0.2409, 0.5], ["Au", "8l", 0, 0.2529, 0.1678]]}}, "values": {"formation_energy_eV_per_atom": -0.312, "energy_above_hull_meV_per_atom": 44, "cohesive_energy_eV_per_atom": 4.21, "band_gap_eV": 0.0, "states_at_fermi_level_per_eV_per_atom": 0.4, "unenhanced_sommerfeld_coefficient_mJ_per_K2_per_mol_of_atoms": 0.93, "density_g_per_cm3": 15.07, "volume_Å3_per_atom": 16.57, "magnetic_order": "none", "formation_energy_with_spin_orbit_eV_per_atom": -0.326, "band_gap_with_spin_orbit_eV": 0.0, "states_at_fermi_level_with_spin_orbit_per_eV_per_atom": 0.4, "dimensions_of_bonding": 3, "is_polar": false, "nearest_neighbours_Å": {"Pd–Au": 2.8, "Zr–Pd": 2.8}, "neighbours": {"Zr": "4 Pd at 2.80 Å and 8 Au (4 at 2.89 and 4 at 2.90 Å) [cuboctahedron]", "Pd1": "8 Au (4 at 2.80 and 4 at 2.86 Å) and 4 Pd at 2.89 Å [cuboctahedron]", "Pd2": "8 Au (6 at 2.83 and 2 at 2.85 Å) and 4 Pd (2 at 2.89 and 2 at 2.93 Å) [cuboctahedron]", "Pd3": "2 Zr at 2.80 Å, 8 Au (2 at 2.84, 4 at 2.87 and 2 at 2.91 Å) and 2 Pd at 2.93 Å [cuboctahedron]", "Au1": "6 Pd (2 at 2.80, 2 at 2.83 and 2 at 2.84 Å), 4 Au at 2.88 Å and 2 Zr at 2.90 Å [cuboctahedron]", "Au2": "7 Pd at 2.83 to 2.91 Å, 4 Au (2 at 2.85 and 2 at 2.88 Å) and 1 Zr at 2.89 Å [cuboctahedron]"}, "lowest_mixture_of_other_formulas": [{"formula": "ZrPd6Au5", "space_group": "Cmmm", "share_of_atoms": 0.476, "formation_energy_eV_per_atom": -0.382, "structure_is_from": "Alexandria"}, {"formula": "ZrPd3Au4", "space_group": "Immm", "share_of_atoms": 0.349, "formation_energy_eV_per_atom": -0.449, "structure_is_from": "OQMD"}, {"formula": "Pd3Au8", "space_group": "C2/m", "share_of_atoms": 0.175, "formation_energy_eV_per_atom": -0.099, "structure_is_from": "Alexandria"}], "energy_above_that_mixture_meV_per_atom": 44}, "notes_on_the_results": {"notes": ["No lower state came from starting with parallel or opposed spins."]}, "run_times": {"relaxation_and_ground_state": ["The learned potential PET-MAD, first guess at the structure, which DFT may not use (12 atoms): 11 s on 4 vCPUs (AMD EPYC).", "Our DFT code, r²SCAN single point, 7 runs (12 atoms): from 15 s (144 k-points, light settings) to 43 s (432 k-points) on 4 vCPUs (Intel Xeon), summing to 3.1 min.", "Our DFT code, r²SCAN single point, 4 runs (24 atoms, 72 k-points, spin-polarised, light settings): 16 to 34 s each on 16 vCPUs (Intel Xeon), summing to 1.7 min.", "Our DFT code, r²SCAN relaxation (12 atoms, 189 k-points, 6 steps): 11 s on 16 vCPUs (Intel Xeon).", "Our DFT code, r²SCAN single point with band energies (12 atoms, 288 k-points, bands at 193 k-points): 63 s on 16 vCPUs (Intel Xeon).", "Our DFT code, r²SCAN single point with density of states (12 atoms, 128 k-points, 1,024-point k-mesh for the density of states): 11 s on 16 vCPUs (Intel Xeon).", "Our DFT code, r²SCAN+SOC single point with density of states (12 atoms, 128 k-points, 1,024-point k-mesh for the density of states): 57 s on 16 vCPUs (Intel Xeon).", "Together these used 78 vCPU-minutes."]}}